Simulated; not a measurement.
{"formula": "Mg2Au6Sn", "space_group": "C2/m", "property": "band gap", "method": {"name": "HSE06, without phonons or spin–orbit coupling", "program": "dft", "known_error": "In our tests HSE06 closed several narrow gaps, of up to 0.3 eV, and an optical one of 0.75 eV. A zero can also be false where the real crystal has a lower symmetry."}, "values": {"band_gap_eV": 0.0, "band_gap_with_spin_orbit_eV": null}, "structure": {"cell": {"a": 4.934, "b": 14.749, "c": 5.139, "beta": 118.47}, "sites": [["Mg", "4g", 0, 0.334, 0], ["Au", "4i", 0.3385, 0, 0.1663], ["Au", "8j", 0.1641, 0.1722, 0.3203], ["Sn", "2c", 0, 0, 0.5]], "relaxed_in": "r²SCAN", "starting_structure": "a calculated one from the Alexandria database"}, "ground_state": {"method": "r²SCAN", "program": "dft", "energy_above_hull_meV_per_atom": 57, "band_gap_eV": 0.0, "band_gap_with_spin_orbit_eV": 0.0, "magnetic_order": "none"}, "notes_on_the_results": {"notes": ["HSE06 with spin–orbit coupling wasn't run, since so plain a metal would have no gap with it either."]}, "run_times": {"this_property": ["HSE06 single point with band energies (9 atoms, 120 k-points, bands at 9 k-points): 36 s on 16 vCPUs (AMD EPYC)."]}}